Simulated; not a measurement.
{"formula": "YFeIrO6", "space_group": "P-31c", "property": "Bader charges", "method": {"name": "r²SCAN+U (U = 2.5 eV on Fe), with Bader's analysis of the density", "program": "our DFT code", "known_error": "In our tests on over 100 crystals, our DFT code's and VASP's mean charges of an element differed by 0.01 e in the median, and by about 0.3 e at most, in perchlorates, where our DFT code's match a calculation with all the electrons."}, "notes": ["A Bader charge is not an oxidation state: in a salt it's usually smaller, and in an alloy it also counts how the atoms share the space.", "Our own script averages the atoms' charges, and gives any maximum of the density on a bond between two like atoms of a non-metal or metalloid to those atoms.", "The values leave out spin–orbit coupling.", "The remaining notes are on the crystal's structure and ground state.", "The magnetic orders were compared without spin–orbit coupling, which is strong on Ir, and can change which is lowest.", "r²SCAN+U can choose the wrong magnetic order, or give one to a crystal that really has none."], "caution": "The crystal's structure or ground state is in some doubt; see the notes after the results.", "structure": {"cell": {"a": 5.292, "c": 8.571}, "sites": [["Y", "2c", "1/3", "2/3", 0.25], ["Fe", "2b", 0, 0, 0], ["Ir", "2d", "2/3", "1/3", 0.25], ["O", "12i", 0.0434, 0.353, 0.6228]], "relaxed_in": "r²SCAN+U (U = 2.5 eV on Fe)", "starting_structure": "a calculated one from the Alexandria database"}, "values": {"mean_charges_e": {"Y": 2.25, "Fe": 1.98, "Ir": 2.2, "O": -1.07}, "mean_basin_volumes_Å3": {"Y": 12.0, "Fe": 8.1, "Ir": 10.7, "O": 12.2}}, "ground_state": {"method": "r²SCAN+U", "program": "our DFT code", "energy_above_hull_meV_per_atom": 168, "magnetic_order": "ferrimagnetic"}, "notes_on_the_results": {"notes": ["The remaining notes are on the crystal's structure and ground state.", "The crystal has moments on Ir, which has no U, and in our tests on such compounds so narrow a gap in r²SCAN+U was typically a seventh of HSE06's."]}, "run_times": {"this_property": ["Our DFT code, r²SCAN+U single point with Bader charges (18 atoms, 192 k-points, spin-polarised): 24 s on 16 vCPUs (AMD EPYC)."]}}